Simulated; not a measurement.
{"formula": "RbLuSe2", "space_group": "R-3m", "property": "phonon spectrum", "method": {"name": "harmonic phonons by finite displacements in r²SCAN+rVV10", "program": "The DFT code for the forces and phonopy 4.13 for the interpolation, with our own scripts for the force constants and sums", "known_error": "In our tests of r²SCAN on insulators without moments, the highest optical frequency at Γ, without any longitudinal shift, was typically 1.3% from the measured one (91 crystals) and the entropy at 298 K 1.2% (62), with nine in ten within about 6 and 4%, but one soft polar mode was 30% too low."}, "notes": ["The force constants are from frozen waves at 8 distinct wavevectors, on a superlattice that is at least 16 Å across.", "The LO–TO splitting is from Born charges and ε∞ found by perturbation theory with r²SCAN.", "The optical frequencies at Γ are without the shift of the longitudinal modes.", "The sums over the modes are given whether or not the crystal survives to each temperature, and leave out anharmonicity and thermal expansion.", "An instability between the calculated wavevectors could be missed, as could a weak one to a uniform strain.", "The Debye temperature is that of a Debye spectrum with the same mean frequency, and can lie far from the usual one, which rests on the sound waves.", "The dispersion's lines are in the reciprocal axes of the conventional cell, and run from Γ up to the wave that doubles the primitive cell. A point with * is interpolated, which is least sure for the lowest branches, and can make a real mode imaginary. At ζ = 0 the longitudinal modes have their shift for that direction.", "Wavevectors q are in the reciprocal axes of the conventional cell.", "The remaining notes are on the crystal's structure and ground state.", "The gap in r²SCAN+rVV10 is typically 20 to 30% too narrow, by our tests."], "structure": {"cell": {"a": 4.113, "c": 23.645}, "sites": [["Rb", "3a", 0, 0, 0], ["Lu", "3b", 0, 0, 0.5], ["Se", "6c", 0, 0, 0.2314]], "relaxed_in": "r²SCAN+rVV10", "starting_structure": "a measured one from the Crystallography Open Database"}, "values": {"has_imaginary_modes": false, "highest_frequency_cm-1": 204, "optical_frequencies_at_gamma_cm-1": [72, 72, 116, 129, 129, 134, 134, 173, 178], "highest_longitudinal_frequency_at_gamma_cm-1": 204, "frequencies_at_zone_boundary_cm-1": {"q = (0, 0, 3/2)": [34, 34, 59, 62, 62, 103, 127, 127, 136, 136, 185, 201], "q = (0, 1/2, 1)": [58, 61, 77, 83, 89, 123, 130, 139, 140, 154, 167, 171], "q = (1/2, 0, 1/2)": [66, 69, 72, 87, 89, 109, 134, 137, 144, 154, 167, 172]}, "dispersion_cm-1": {"(ζ, 0, 0)": {"ζ = 0": [0, 0, 0, 72, 72, 116, 129, 133, 133, 173, 178, 196], "ζ = 3/8*": [62, 67, 68, 84, 90, 106, 134, 137, 143, 155, 165, 180], "ζ = 3/4": [41, 43, 67, 74, 93, 109, 131, 136, 144, 164, 165, 177], "ζ = 9/8*": [36, 41, 55, 63, 73, 105, 128, 136, 137, 154, 178, 193], "ζ = 3/2": [58, 61, 77, 83, 89, 123, 130, 139, 140, 154, 167, 171]}, "(ζ, ζ, 0)": {"ζ = 0": [0, 0, 0, 72, 72, 116, 129, 133, 133, 173, 178, 196], "ζ = 1/6*": [46, 62, 75, 78, 88, 100, 133, 137, 147, 160, 166, 181], "ζ = 1/4": [60, 74, 78, 83, 97, 111, 134, 140, 144, 162, 162, 168], "ζ = 1/3*": [71, 77, 78, 86, 105, 105, 138, 138, 143, 162, 163, 165], "ζ = 1/2": [58, 61, 77, 83, 89, 123, 130, 139, 140, 154, 167, 171]}, "(0, 0, ζ)": {"ζ = 0": [0, 0, 0, 72, 72, 129, 129, 131, 133, 133, 173, 204], "ζ = 3/8*": [12, 12, 19, 71, 71, 128, 128, 128, 134, 134, 175, 204], "ζ = 3/4*": [22, 22, 37, 68, 68, 119, 128, 128, 135, 135, 179, 203], "ζ = 9/8*": [31, 31, 52, 64, 64, 109, 127, 127, 135, 135, 183, 202], "ζ = 3/2": [34, 34, 59, 62, 62, 103, 127, 127, 136, 136, 185, 201]}}, "density_of_states": {"bin_width_cm-1": 20, "percent_of_modes": [0, 2, 7, 20, 12, 8, 17, 14, 16, 3, 0]}, "mean_frequency_cm-1": 115, "mean_frequency_by_element_cm-1": {"Rb": 84, "Lu": 99, "Se": 138}, "debye_temperature_of_the_mean_frequency_K": 220, "widest_gap_cm-1": 0, "zero_point_energy_meV_per_atom": 21.3, "vibrational_free_energy_meV_per_atom": {"50 K": 20, "100 K": 14, "200 K": -12, "298 K": -51, "600 K": -212, "1000 K": -486}, "vibrational_entropy_J_per_K_mol_atoms": {"50 K": 6.4, "100 K": 17.4, "200 K": 32.6, "298 K": 42.1, "600 K": 59.3, "1000 K": 71.9}, "isochoric_heat_capacity_J_per_K_mol_atoms": {"50 K": 11.5, "100 K": 19.7, "200 K": 23.4, "298 K": 24.2, "600 K": 24.8, "1000 K": 24.9}, "isochoric_specific_heat_at_298_K_J_per_g_K": 0.232, "mean_on_site_force_constant_N_per_m": {"Rb": 38, "Lu": 119, "Se": 94}, "rms_displacement_along_one_axis_at_298_K_Å": {"Rb": 0.125, "Lu": 0.091, "Se": 0.093}, "rms_displacement_along_one_axis_at_0_K_Å": {"Rb": 0.05, "Lu": 0.035, "Se": 0.042}, "rms_displacement_by_axis_at_298_K_Å": {"Rb": {"c": 0.112, "perpendicular to c": 0.131}, "Lu": {"c": 0.096, "perpendicular to c": 0.088}, "Se": {"c": 0.093, "perpendicular to c": 0.093}}}, "ground_state": {"method": "r²SCAN+rVV10", "program": "dft", "energy_above_hull_meV_per_atom": 0, "magnetic_order": "none"}, "notes_on_the_results": {"notes": ["The zone's boundary is listed only where a wave doubles the cell. The softest mode there has 61% of its kinetic energy on Lu and 39% on Se, and moves the atoms mostly perpendicular to c. Lu moves furthest.", "The spectrum has no gap wider than 6 cm⁻¹."]}, "run_times": {"this_property": ["r²SCAN+rVV10 single point, 7 runs (4 atoms, 256 k-points): 16 to 47 s each on 4 vCPUs (AMD EPYC), summing to 4.8 min.", "r²SCAN+rVV10 single point, 27 runs: from 14 s (8 atoms, 128 k-points) to 52 s (16 atoms, 64 k-points) on 16 vCPUs (AMD EPYC), summing to 13 min.", "r²SCAN DFPT permittivity and Born charges with their ground state (4 atoms, 100 k-points, further k-points of its own for the field's response): 40 s on 4 vCPUs (AMD EPYC).", "phonopy, phonon spectrum and thermal properties from given force constants (4 atoms): 2 s on 4 vCPUs (Intel Xeon).", "phonopy, phonon density of states from given force constants (4 atoms): 2 s on 4 vCPUs (Intel Xeon).", "phonopy, phonon dispersion from given force constants (4 atoms): 2 s on 4 vCPUs (Intel Xeon).", "Together these used 4.0 vCPU-hours."]}}